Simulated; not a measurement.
{"formula": "Ag2Cr2O7", "space_group": "P-1", "property": "Seebeck coefficient against doping and temperature", "of": {"carriers": "holes"}, "method": {"name": "Boltzmann equation at a constant relaxation time, on r²SCAN's bands with spin–orbit coupling", "program": "The DFT code and BoltzTraP2 26.3.1", "known_error": "In our only tests with gaps over 1 eV in r²SCAN, on three oxides and TiCoSb, whose gaps reach 2.2 eV, it fell short of all 14 measured coefficients, typically by a third."}, "notes": ["BoltzTraP2 interpolated the bands from 256 k-points that symmetry leaves distinct, and misses further points near the edges by about 1 meV.", "Each mass is that of one parabolic band with as many holes and the same conductivity or Seebeck coefficient. Those are of the holes alone, and count the undoped crystal's own among them.", "The values without an axis are for grains of all orientations side by side. In so low a symmetry the axes are the conductivity's principal ones, which are found anew at each doping and temperature.", "While one sign of carrier conducts, the coefficient depends on how the relaxation time changes with energy, and not on its length. The second set of values has scattering in proportion to the density of states, which in doped crystals missed measurements by more, nearly always falling short, and sometimes had the wrong sign.", "Doping only moves the Fermi level in the static crystal's bands, which is crude at 10²¹ per cm³. Phonon drag and polarons are left out, and whether the crystal can be so doped or so heated isn't calculated.", "The remaining notes are on the crystal's structure and ground state.", "The gap in r²SCAN is typically 20 to 30% too narrow, by our tests."], "caution": "Some of these results are doubtful; see the notes after them.", "structure": {"cell": {"a": 6.529, "b": 6.843, "c": 7.091, "alpha": 91.83, "beta": 112.16, "gamma": 94.39}, "sites": [["Ag", "2i", 0.2327, 0.1306, 0.4544], ["Ag", "2i", 0.2549, 0.6505, 0.181], ["Cr", "2i", 0.2555, 0.1594, 0.9809], ["Cr", "2i", 0.3, 0.6559, 0.6852], ["O", "2i", 0.0463, 0.6394, 0.6637], ["O", "2i", 0.1278, 0.3508, -0.0031], ["O", "2i", 0.1666, 0.0674, 0.7485], ["O", "2i", 0.231, 0.0016, 0.1398], ["O", "2i", 0.343, 0.7955, 0.5174], ["O", "2i", 0.3882, 0.4424, 0.6659], ["O", "2i", 0.4609, 0.7566, 0.9358]], "relaxed_in": "r²SCAN", "starting_structure": "a measured one from the Crystallography Open Database"}, "values": {"net_doping_per_cm3": [1e+18, 1e+19, 1e+20, 1e+21], "seebeck_coefficient_microvolt_per_K": {"300 K": [688, 490, 294, 116], "600 K": [763, 565, 367, 173], "900 K": [722, 602, 404, 208]}, "seebeck_coefficient_with_scattering_by_density_of_states_microvolt_per_K": {"300 K": [623, 425, 231, 63], "600 K": [718, 519, 322, 136], "900 K": [713, 570, 373, 181]}, "seebeck_coefficient_by_axis_microvolt_per_K": {"best conducting": {"300 K": [691, 493, 297, 115], "600 K": [758, 560, 362, 166], "900 K": [735, 593, 395, 198]}, "second": {"300 K": [689, 491, 297, 129], "600 K": [778, 580, 382, 190], "900 K": [736, 618, 421, 224]}, "third": {"300 K": [671, 472, 276, 87], "600 K": [748, 550, 352, 163], "900 K": [602, 603, 407, 216]}}, "conductivity_over_relaxation_time_1e18_per_ohm_m_s": {"300 K": [0.0082, 0.082, 0.79, 6.4], "600 K": [0.0052, 0.052, 0.51, 4.4], "900 K": [0.0041, 0.038, 0.37, 3.4]}, "conductivity_over_relaxation_time_by_axis_1e18_per_ohm_m_s": {"best conducting": {"300 K": [0.015, 0.15, 1.5, 12], "600 K": [0.0096, 0.096, 0.94, 8.1], "900 K": [0.0073, 0.068, 0.67, 6.0]}, "second": {"300 K": [0.0066, 0.066, 0.64, 5.2], "600 K": [0.0045, 0.044, 0.44, 4.0], "900 K": [0.0039, 0.035, 0.35, 3.2]}, "third": {"300 K": [0.0027, 0.027, 0.26, 1.8], "600 K": [0.0015, 0.015, 0.14, 1.2], "900 K": [0.0012, 0.01, 0.1, 0.91]}}, "undoped_seebeck_coefficient_microvolt_per_K": {"900 K": 83}, "undoped_seebeck_coefficient_with_scattering_by_density_of_states_microvolt_per_K": {"900 K": 223}, "undoped_seebeck_coefficient_by_axis_microvolt_per_K": {"best conducting": {"900 K": 233}, "second": {"900 K": 80}, "third": {"900 K": -381}}, "undoped_conductivity_over_relaxation_time_1e18_per_ohm_m_s": {"900 K": 0.0016}, "undoped_conductivity_over_relaxation_time_by_axis_1e18_per_ohm_m_s": {"best conducting": {"900 K": 0.0025}, "second": {"900 K": 0.0015}, "third": {"900 K": 0.00081}}, "undoped_carriers_of_each_sign_per_cm3": {"900 K": 2.4e+17}, "fermi_level_below_the_valence_band_top_eV": {"300 K": [-0.15, -0.09, -0.03, 0.05], "600 K": [-0.36, -0.24, -0.12, 0.01], "900 K": [-0.58, -0.41, -0.23, -0.04]}, "conductivity_mass_in_electron_masses": {"300 K": [3.4, 3.5, 3.5, 4.4], "600 K": [5.5, 5.5, 5.5, 6.4], "900 K": [7.5, 7.5, 7.5, 8.3]}, "seebeck_mass_in_electron_masses": {"300 K": [4.5, 4.5, 4.5, 4.3], "600 K": [4.0, 4.0, 4.0, 3.8], "900 K": [3.6, 3.6, 3.6, 3.4]}, "highest_power_factor_over_relaxation_time_1e10_W_per_m_K2_s": {"300 K": 9.9, "600 K": 13, "900 K": 15}, "doping_at_that_power_factor_per_cm3": {"300 K": 5e+20, "600 K": 8e+20, "900 K": 1e+21}, "seebeck_coefficient_at_that_power_factor_microvolt_per_K": {"300 K": 169, "600 K": 188, "900 K": 208}, "gap_of_these_bands_eV": 1.43}, "ground_state": {"method": "r²SCAN", "program": "dft", "energy_above_hull_meV_per_atom": 0, "magnetic_order": "none"}, "notes_on_the_results": {"notes": ["The undoped crystal's own electrons and holes change the coefficient by 10 μV/K or more up to 10¹⁸ per cm³ at 900 K, and the second set's often at heavier doping and lower temperature too. Those values hang on the gap, and on giving electrons and holes the same relaxation time. r²SCAN usually makes a gap too narrow. HSE06 gives these bands a gap of 2.42 eV.", "The bands have a gap of 1.43 eV, against a gap of 1.46 eV without spin–orbit coupling.", "Within 0.3 eV of their top, the valence bands have maxima at a point near k = (−0.07, 0.07, 0.37) (2 valleys), at the zone-boundary point k = (0.5, 0, −0.5) (one valley, 0.17 eV lower) and at a point near k = (0.47, 0.25, −0.48) (2 valleys, 0.26 eV lower). Here k is in the reciprocal axes of the conventional cell. Valleys with a barrier of under 15 meV between them count as one.", "The undoped values hang on the gap, and the coefficient above all on the assumption that electrons and holes have the same relaxation time. At 300 and 600 K the gap is too wide for the sums to give them.", "The highest power factor is sought among the dopings of 10¹⁷ to 10²¹ per cm³ that give the coefficient the carriers' own sign, and leave the Fermi level within 0.5 eV of the gap. At 900 K it is still rising at one of those limits."]}, "run_times": {"this_property": ["r²SCAN+SOC single point with band energies, 3 runs (22 atoms, 36 k-points): from 76 s (bands at 76 k-points) to 82 s (bands at 110 k-points) on 16 vCPUs (Intel Xeon), summing to 4.0 min.", "BoltzTraP2, band interpolation and Boltzmann transport (22 atoms, 20 bands, 256 irreducible k-points): 4 s on 4 vCPUs (AMD EPYC).", "BoltzTraP2, band interpolation and search for valleys (22 atoms, 20 bands, 256 irreducible k-points): 2 s on 4 vCPUs (AMD EPYC).", "Together these used 64 vCPU-minutes."]}}